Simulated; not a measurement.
{"formula": "OsOCl4", "space_group": "P2_1/c", "property": "orbital make-up of the electronic states", "method": {"name": "r²SCAN+rVV10, with Löwdin's projections of the states", "program": "our DFT code", "known_error": "In our tests on 61 crystals, our DFT code and VASP agreed within 0.05 eV on a centre and 1 point on a share nine times in ten, but another choice of orbitals often changes a share by 10 to 60% of itself, and typically moves a centre by 0.1 eV, or by 0.3 for an early metal's d and 0.7 for a metal's p."}, "notes": ["Our DFT code projects the states on free atoms' orbitals, made orthogonal by Löwdin's method, and our own script averages over energy, so counts and shares are approximate.", "A shell's centre is the mean energy of the middle 80% of its filled states, over all its element's atoms, and its marks are the means around their 10% and 90% points. Its count includes its share of the bonds, so a formally empty shell has one too.", "What a shell has below the lowest energy that is counted, as in the 2s bands of N, O and F, is left out, so its count can be short.", "Energies are from the valence-band top, and states are counted down to −12 eV. A shell may have gaps between its marks, so its centre is a mean and needn't be a level. Weight in a distant band can pull a mark far out, and the centre too.", "The shares of the highest filled and the lowest empty state are means over any states that are degenerate with them. Those within 0.3 eV can differ, since a flatter band nearby can outweigh that state.", "The rest of the states lies in shells that aren't named, such as most elements' outer s, or in no orbital, as between the atoms. Most metals' empty p shells aren't projected on, so their neighbours' counts and shares take in part of that weight.", "These states are calculated without spin–orbit coupling, which would split Os 5d."], "caution": "The crystal's structure or ground state is in some doubt; see the notes after the results.", "structure": {"cell": {"a": 9.124, "b": 5.539, "c": 11.807, "beta": 108.98}, "sites": [["Os", "4e", 0.2302, 0.1073, 0.4683], ["O", "4e", 0.0984, 0.2067, 0.9856], ["Cl", "4e", 0.1029, 0.6826, 0.838], ["Cl", "4e", 0.2699, 0.6867, 0.1081], ["Cl", "4e", 0.3003, 0.2486, 0.3144], ["Cl", "4e", 0.4621, 0.2475, 0.0853]], "relaxed_in": "r²SCAN+rVV10", "starting_structure": "a calculated one from the Materials Project"}, "values": {"filled_shells": {"Os 5d": {"electrons_per_atom": 5.5, "centre_eV": -4.96, "lower_mark_eV": -6.7, "upper_mark_eV": -0.2}, "O 2p": {"electrons_per_atom": 4.3, "centre_eV": -5.66, "lower_mark_eV": -6.9, "upper_mark_eV": -2.7}, "Cl 3p": {"electrons_per_atom": 5.2, "centre_eV": -2.67, "lower_mark_eV": -5.3, "upper_mark_eV": -0.9}}, "shares_within_0.3_eV_of_the_valence_band_top_percent": {"Cl 3p": 51, "Os 5d": 47, "O 2p": 1, "the rest": 1}, "shares_within_0.3_eV_of_the_conduction_band_bottom_percent": {"Os 5d": 47, "O 2p": 25, "Cl 3p": 25, "the rest": 2}, "shares_of_the_highest_filled_state_percent": {"Cl 3p": 51, "Os 5d": 48, "the rest": 1}, "shares_of_the_lowest_empty_state_percent": {"Os 5d": 50, "O 2p": 25, "Cl 3p": 22, "the rest": 3}}, "ground_state": {"method": "r²SCAN+rVV10", "program": "our DFT code", "energy_above_hull_meV_per_atom": 23, "magnetic_order": "none"}, "notes_on_the_results": {"notes": ["The remaining notes are on the crystal's structure and ground state.", "The crystal lies 23 meV per atom above another structure of this formula, one built by analogy with a form of UOCl₄, in space group I4/m.", "In our tests on crystals of molecules, so narrow a gap in r²SCAN+rVV10 was typically 25 to 40% narrower than HSE06's."]}, "run_times": {"this_property": ["Our DFT code, r²SCAN+rVV10 single point with density of states (24 atoms, 45 k-points, 350-point k-mesh for the density of states): 55 s on 16 vCPUs (AMD EPYC)."]}}